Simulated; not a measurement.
{"formula": "Ba2NbO3N", "space_group": "Cmcm", "property": "electronic permittivity and Born charges", "method": {"name": "HSE06 perturbation theory, with the ions held, on the structure from r²SCAN", "program": "dft", "known_error": "In our tests of HSE06 on 19 crystals without moments, the electronic permittivity was typically 2% from the measured one, and at worst 35% too low."}, "notes": ["The indices and the reflectance, at normal incidence, hold well below the gap and above the vibrations, and the polarisability is by Clausius and Mossotti's relation. A single permittivity is a mean over directions, and the single index and the reflectance follow from the mean electronic permittivity. The principal indices are listed lowest first, and the birefringence is their spread.", "Tensors have x along a and y in the plane of a and b, and a Born tensor is that of the atom at its site's listed position, with a row for each direction of the field. An element's sites are numbered in the structure's order."], "caution": "Some of these results are doubtful; see the notes after them.", "values": {"electronic_permittivity": 5.38, "refractive_index": 2.32, "principal_refractive_indices": [2.096, 2.278, 2.559], "birefringence": 0.463, "reflectance_below_the_gap": 0.158, "electronic_polarisability_Å3_per_formula_unit": 16.2, "electronic_permittivity_tensor": [[4.39, 0, 0], [0, 5.19, 0], [0, 0, 6.55]], "born_charges_e": [{"site": "Ba", "mean": 2.66, "tensor": [[2.91, 0.01, 0], [-0.12, 2.59, 0], [0, 0, 2.49]]}, {"site": "Nb", "mean": 7.87, "tensor": [[5.16, 0, 0], [0, 7.88, 0], [0, 0, 10.55]]}, {"site": "O1", "mean": -3.18, "tensor": [[-1.67, 0, 0], [0, -4.37, 1.74], [0, 0.84, -3.52]]}, {"site": "O2", "mean": -2.77, "tensor": [[-3.86, -0.15, 0], [-0.63, -2.24, 0], [0, 0, -2.2]]}, {"site": "N", "mean": -4.47, "tensor": [[-1.58, 0, 0], [0, -4.22, -2.08], [0, -4.13, -7.62]]}]}, "structure": {"cell": {"a": 13.376, "b": 5.87, "c": 5.829}, "sites": [["Ba", "8g", 0.1449, 0.2356, 0.25], ["Nb", "4c", 0, 0.7291, 0.25], ["O", "4a", 0, 0, 0], ["O", "8g", 0.151, 0.7602, 0.25], ["N", "4b", 0, 0.5, 0]], "relaxed_in": "r²SCAN", "starting_structure": "a calculated one from the Open Quantum Materials Database"}, "ground_state": {"method": "r²SCAN", "program": "dft", "energy_above_hull_meV_per_atom": 0, "magnetic_order": "none"}, "notes_on_the_results": {"notes": ["Those differ slightly, which adds to the error of any difference between the runs, and can by itself fail a check.", "The field's first k-mesh was too coarse, so HSE06's response is from a finer one.", "Where the gap without exact exchange is narrow or closed, as it is here, HSE06's electronic permittivity can be far off.", "The structure's stability wasn't tested in HSE06. In r²SCAN a vibration at Γ is imaginary, at 194i cm⁻¹.", "The remaining notes are on the crystal's structure and ground state.", "At its size, the gap in r²SCAN is typically 20 to 40% too narrow, by our tests, and can be under half the real one."]}, "run_times": {"this_property": ["HSE06 single point (14 atoms, 36 k-points): 9 s on 16 vCPUs (AMD EPYC).", "HSE06 DFPT permittivity and Born charges with their ground state (14 atoms, 36 k-points): 15 min on 16 vCPUs (AMD EPYC).", "r²SCAN DFPT permittivity and Born charges with their ground state (14 atoms, 36 k-points): 57 s on 16 vCPUs (AMD EPYC).", "r²SCAN DFPT permittivity and Born charges with their ground state (14 atoms, 120 k-points, 675-point k-mesh for the density and further k-points of its own for the field's response): 2.5 min on 16 vCPUs (AMD EPYC).", "HSE06 DFPT permittivity and Born charges with their ground state (14 atoms, 162 k-points, further k-points of its own for the field's response): 6.0 min on 32 vCPUs (AMD EPYC).", "Together these used 8.1 vCPU-hours."]}}